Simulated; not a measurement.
{"formula": "FrKSnO3", "space_group": "C2/c", "property": "spin–orbit splittings at the band edges", "method": {"name": "r²SCAN with spin–orbit coupling", "program": "dft", "known_error": "In our tests on 11 semiconductors with no atom heavier than tellurium, r²SCAN's split-off energies were typically 5% under the measured ones (in Carrier and Wei, arXiv:cond-mat/0403409), while its gaps are usually too narrow, and its spin splittings have had only one test against measurement (Sakano et al., arXiv:1205.3005)."}, "notes": ["The bands, and so the gap, were made self-consistent with spin–orbit coupling, with no atom moved.", "The crystal has an inversion, which with time reversal keeps every level twofold, so no band's spins are split.", "Coordinates of k are in the reciprocal axes of the conventional cell.", "The remaining notes are on the crystal's structure and ground state.", "Nearly all the compounds of Fr from which the hull is built are copies of like elements' compounds, so a missing competing phase is likelier than usual.", "The gap in r²SCAN is typically 20 to 30% too narrow, by our tests."], "structure": {"cell": {"a": 6.497, "b": 12.583, "c": 5.913, "beta": 96.19}, "sites": [["Fr", "4e", 0, 0.2394, 0.25], ["K", "4e", 0, 0.9144, 0.25], ["Sn", "4e", 0, 0.5494, 0.25], ["O", "4e", 0, 0.7037, 0.25], ["O", "8f", 0.2004, 0.479, 0.4955]], "relaxed_in": "r²SCAN", "starting_structure": "a guess, made by putting other elements into another crystal's structure, with its cell estimated from like compounds, by learned potentials and a fit to DFT's volumes"}, "values": {"r²SCAN_gap_without_the_coupling_eV": 2.51, "r²SCAN_gap_with_the_coupling_eV": 2.44, "valence_top_at": "near k = (0, 0.42, 0)", "conduction_bottom_at": "Γ", "valence_spin_splitting_meV": 0, "valence_spin_splitting_coefficient_α_eV_Å": 0, "conduction_spin_splitting_meV": 0, "conduction_spin_splitting_coefficient_α_eV_Å": 0}, "ground_state": {"method": "r²SCAN", "program": "dft", "energy_above_hull_meV_per_atom": 0, "magnetic_order": "none"}, "notes_on_the_results": {"notes": ["Without the coupling, the valence edge at the zone-boundary point k = (0, 1, 0) has three levels within 264 meV. With it, the second pair of levels there lies 210 meV lower than the first, and the third 366 meV lower. The closest fit to one threefold level has a split-off energy of 191 meV. That doesn't count as a value, since without the coupling another level lies only 135 meV beyond them, and may be among those pairs.", "Without the coupling, the conduction edge isn't a threefold level that lies clear of the other bands, so it gets no split-off energy."]}, "run_times": {"this_property": ["r²SCAN+SOC single point with band energies (12 atoms, 45 k-points, with a search for the band edges over many further k-points): 2.2 min on 16 vCPUs (AMD EPYC)."]}}